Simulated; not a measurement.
{"formula": "CdGa4As4Se", "space_group": "R3m", "property": "Seebeck coefficient against doping and temperature", "of": {"carriers": "electrons"}, "method": {"name": "Boltzmann equation at a constant relaxation time, on r²SCAN's bands with spin–orbit coupling", "program": "The DFT code and BoltzTraP2 26.3.1", "known_error": "In our tests on 18 doped crystals with gaps under 1 eV in r²SCAN, it missed 76 measured coefficients by 24 μV/K in the median, and nine in ten by under 100. Our checks add no k-points between the lines that a note describes, so a value can occasionally be off by several times what they show, above all where many bands cross near an edge, as in a supercell."}, "notes": ["Each mass is that of one parabolic band with as many electrons and the same conductivity or Seebeck coefficient. Those are of the electrons alone, and count the undoped crystal's own among them.", "The values without an axis are for grains of all orientations side by side.", "While one sign of carrier conducts, the coefficient depends on how the relaxation time changes with energy, and not on its length. The second set of values has scattering in proportion to the density of states, which in doped crystals missed measurements by more, nearly always falling short, and sometimes had the wrong sign.", "Doping only moves the Fermi level in the static crystal's bands, which is crude at 10²¹ per cm³. Phonon drag and polarons are left out, and whether the crystal can be so doped or so heated isn't calculated."], "caution": "Some of these results are doubtful; see the notes after them.", "structure": {"cell": {"a": 4.042, "c": 50.452}, "sites": [["Cd", "3a", 0, 0, 0], ["Ga", "3a", 0, 0, 0.1964], ["Ga", "3a", 0, 0, 0.4004], ["Ga", "3a", 0, 0, 0.5941], ["Ga", "3a", 0, 0, 0.7984], ["As", "3a", 0, 0, 0.0513], ["As", "3a", 0, 0, 0.2453], ["As", "3a", 0, 0, 0.4493], ["As", "3a", 0, 0, 0.8473], ["Se", "3a", 0, 0, 0.6422]], "relaxed_in": "r²SCAN", "starting_structure": "a calculated one from the Materials Project"}, "values": {"net_doping_per_cm3": [1e+18, 1e+19, 1e+20, 1e+21], "seebeck_coefficient_microvolt_per_K": {"300 K": [-136, -42, null, null], "600 K": [-220, -86, null, null], "900 K": [-280, -137, null, null]}, "seebeck_coefficient_with_scattering_by_density_of_states_microvolt_per_K": {"300 K": [-87, -9, null, null], "600 K": [-156, -24, null, null], "900 K": [-204, -47, null, null]}, "seebeck_coefficient_by_axis_microvolt_per_K": {"a": {"300 K": [-136, -42, null, null], "600 K": [-221, -90, null, null], "900 K": [-284, -146, null, null]}, "c": {"300 K": [-136, -40, null, null], "600 K": [-218, -76, null, null], "900 K": [-271, -115, null, null]}}, "conductivity_over_relaxation_time_1e18_per_ohm_m_s": {"300 K": [0.46, 3.2, null, null], "600 K": [0.41, 3.0, null, null], "900 K": [0.36, 2.8, null, null]}, "conductivity_over_relaxation_time_by_axis_1e18_per_ohm_m_s": {"a": {"300 K": [0.49, 3.4, null, null], "600 K": [0.43, 3.3, null, null], "900 K": [0.39, 3.0, null, null]}, "c": {"300 K": [0.41, 2.8, null, null], "600 K": [0.36, 2.6, null, null], "900 K": [0.31, 2.2, null, null]}}, "undoped_seebeck_coefficient_microvolt_per_K": {"300 K": -810, "600 K": -449, "900 K": -308}, "undoped_seebeck_coefficient_with_scattering_by_density_of_states_microvolt_per_K": {"300 K": -1075, "600 K": -531, "900 K": -344}, "undoped_seebeck_coefficient_by_axis_microvolt_per_K": {"a": {"300 K": -714, "600 K": -411, "900 K": -289}, "c": {"300 K": -1083, "600 K": -550, "900 K": -359}}, "undoped_conductivity_over_relaxation_time_1e18_per_ohm_m_s": {"300 K": 3.2e-06, "600 K": 0.0049, "900 K": 0.073}, "undoped_conductivity_over_relaxation_time_by_axis_1e18_per_ohm_m_s": {"a": {"300 K": 3.5e-06, "600 K": 0.0054, "900 K": 0.08}, "c": {"300 K": 2.5e-06, "600 K": 0.004, "900 K": 0.059}}, "undoped_carriers_of_each_sign_per_cm3": {"300 K": 5500000000000.0, "600 K": 1e+16, "900 K": 1.8e+17}, "fermi_level_above_the_conduction_band_bottom_eV": {"300 K": [0.06, 0.25, null, null], "600 K": [0.02, 0.23, null, null], "900 K": [-0.04, 0.2, null, null]}, "conductivity_mass_in_electron_masses": {"300 K": [0.061, 0.087, null, null], "600 K": [0.069, 0.093, null, null], "900 K": [0.081, 0.1, null, null]}, "seebeck_mass_in_electron_masses": {"300 K": [0.053, 0.065, null, null], "600 K": [0.057, 0.07, null, null], "900 K": [0.066, 0.083, null, null]}, "highest_power_factor_over_relaxation_time_1e10_W_per_m_K2_s": {"300 K": 1.4, "600 K": 5.0, "900 K": 13}, "doping_at_that_power_factor_per_cm3": {"300 K": 5e+19, "600 K": 6e+19, "900 K": 7e+19}, "seebeck_coefficient_at_that_power_factor_microvolt_per_K": {"300 K": -38, "600 K": -69, "900 K": -104}, "with_a_coefficient_of_at_least_100_microvolt_per_K": {"highest_power_factor_over_relaxation_time_1e10_W_per_m_K2_s": {"300 K": 0.85, "600 K": 2.4}, "doping_at_that_power_factor_per_cm3": {"300 K": 1e+18, "600 K": 4e+18}, "seebeck_coefficient_at_that_power_factor_microvolt_per_K": {"300 K": -138, "600 K": -130}}, "gap_of_these_bands_eV": 0.64}, "ground_state": {"method": "r²SCAN", "program": "dft", "energy_above_hull_meV_per_atom": 24, "magnetic_order": "none"}, "notes_on_the_results": {"notes": ["The bands have a gap of 0.64 eV, against a gap of 0.75 eV without spin–orbit coupling.", "The sums count the calculated bands' states within 1.2 eV of the band edges, with BoltzTraP2's limit on the Fermi function's argument (fd._FD_XMAX) set to 60. For the second set, our script finds the mean squared velocity at each energy in bins of 0.005 meV, on up to eight randomly shifted k-meshes.", "BoltzTraP2 interpolated the bands from 698 k-points that symmetry leaves distinct, and misses further points near the edges by about 1 meV. The crystal's lattice planes lie up to 16.8 Å apart, so each k-point near a band edge was put on a line of 16 across the zone, at right angles to those planes. As a check, the sums were repeated with lines of half as many, and with a Fourier series that is smoother from one line to the next, each time with other random shifts. That changes the given tables of Seebeck coefficients and conductivities by 2% or less, with a coefficient's size taken as at least 86 μV/K and at most 500.", "The undoped values hang on the gap, and the coefficient above all on the assumption that electrons and holes have the same relaxation time. At 300 and 600 K they hold only for a perfect crystal, since a real one's defects can outnumber so few carriers.", "A null Seebeck coefficient at one doping is where the Fermi level would lie over 0.5 eV beyond the gap, which wasn't calculated.", "The highest power factor is sought among the dopings of 10¹⁷ to 10²¹ per cm³ that give the coefficient the carriers' own sign, and leave the Fermi level within 0.5 eV of the gap. At 300, 600 and 900 K it is still rising at one of those limits. At 300 and 600 K its coefficient is under 100 μV/K in size, so the carriers' own conduction of heat would leave a poor thermoelectric.", "The remaining notes are on the crystal's structure and ground state.", "At its size, the gap in r²SCAN is typically 20 to 40% too narrow, by our tests, and can be under half the real one."]}, "run_times": {"this_property": ["r²SCAN+SOC single point with band energies, 6 runs (10 atoms, 100 k-points): from 26 s (bands at 24 k-points) to 3.7 min (bands at 200 k-points) on 16 vCPUs, summing to 13 min.", "r²SCAN+SOC single point with band energies (10 atoms, 100 k-points, bands at 12 k-points): 16 s on 16 vCPUs (AMD EPYC).", "BoltzTraP2, band interpolation and Boltzmann transport, 3 runs (10 atoms, 26 bands): from 54 s to 61 s (both of those: 698 irreducible k-points) on 4 vCPUs (AMD EPYC), summing to 2.8 min.", "Together these used 3.7 vCPU-hours."]}}